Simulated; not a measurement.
{"formula": "La4IrPtAu2", "space_group": "P2/m", "property": "optical response and colour of a metal", "method": {"name": "r²SCAN", "program": "dft", "known_error": "In our tests on 21 metals, its reflectance near 633 nm missed the measured one by 4 percentage points in the median, but by 19 to 28 in copper, TiN and AuAl₂, and in an earlier test by 38 in VN."}, "notes": ["The spectrum is that of independent particles, without local fields or spin–orbit coupling. The free electrons' damping isn't calculated, but taken as 0.1 eV. The transitions between bands are smeared by 0.1 eV, and their lifetimes, which would smooth peaks and dips, are left out.", "A reflectance is a flat surface's at normal incidence, and the colour is that of its mirror reflection in daylight. They and ε are means over polarisations. The film is free-standing and has that mean ε, and the sunlight is AM1.5G. The sphere is far smaller than the wavelength, and a value for a range is a mean over photon energy. The dip is the lowest clear local minimum from 390 to 750 nm, and its place is only rough.", "r²SCAN puts the filled d bands of Au too high, so any transitions from them begin too low, in a true metal by some tenths of an eV. r²SCAN misplaces the f levels of La, so the transitions from or to them are unreliable.", "The lowest plasmon is taken as the first energy at which ε₁ rises through zero with an ε₂ under 2, or under 5 if that zero is sharp. The strongest peak of energy loss can lie far higher."], "values": {"unscreened_plasma_energy_of_free_electrons_eV": 3.85, "least_unscreened_plasma_energy_over_polarisations_eV": 3.62, "polarisation_of_plasmon_and_onset": "in the direction in which the crystal conducts best", "lowest_plasmon_eV": 2.42, "interband_onset_eV": null, "width_of_clear_window_above_plasmon_eV": 0.0, "reflectance_percent": {"450 nm": 29, "550 nm": 73, "633 nm": 77, "650 nm": 76}, "permittivity_at_633_nm": {"ε1": -19, "ε2": 16}, "dip_in_reflectance": {"wavelength_nm": 480, "reflectance_percent": 25}, "interband_ε2": {"0.5 eV": 36, "0.75 eV": 19, "1 eV": 25, "1.25 eV": 31, "1.5 eV": 35, "2 eV": 13, "3 eV": 9.8, "5 eV": 7.4}, "plasmonic_quality_−ε1/ε2_at_633_nm": 1.2, "colour_CIELAB": {"L*": 85, "a*": 4, "b*": 41, "C*": 41}, "sunlight_absorbed_by_an_opaque_piece_percent": 41, "daylight_through_a_10_nm_film_percent": 50, "width_of_hyperbolic_range_eV": 0.0, "absorption_of_a_small_sphere_in_water_um2_per_um3": {"400 to 700 nm": 23, "700 to 1350 nm": 4.1}, "mean_interband_ε2_from_800_to_2500_nm": 27}, "structure": {"cell": {"a": 7.391, "b": 4.272, "c": 7.576, "beta": 109}, "sites": [["La", "2m", 0.2508, 0, 0.7741], ["La", "2n", 0.2348, 0.5, 0.2235], ["Ir", "1a", 0, 0, 0], ["Pt", "1e", 0.5, 0.5, 0], ["Au", "1f", 0, 0.5, 0.5], ["Au", "1g", 0.5, 0, 0.5]], "relaxed_in": "r²SCAN", "starting_structure": "a calculated one from the Alexandria database"}, "ground_state": {"method": "r²SCAN", "program": "dft", "energy_above_hull_meV_per_atom": 32, "magnetic_order": "none"}, "notes_on_the_results": {"notes": ["The free electrons' plasma energy is 3.85 eV (4.1 perpendicular to the ab plane, 3.7 along a and 3.6 along b). The plasmon is given for light polarised in the direction in which the crystal conducts best. That polarisation's ε₁ first rises through zero at 0.82 eV, but with an ε₂ of 19 that is too damped to count as a plasmon. The lowest zero that is sharp, or has little loss, is the plasmon at 2.42 eV.", "Up to 8 eV, the mean ε₂ of the transitions between bands has local peaks of 36 at 1.6 eV, 13 at 3.4 eV and 4.7 at 7.5 eV. For light polarised in the direction in which the crystal conducts best, the ε₂ of the transitions between bands is already over 1 at 0.3 eV, the lowest energy that is looked at, so no onset is given. It is over 1 at the plasmon, so no clear window, in which it would stay under 1, opens there.", "At 633 nm, depending on the polarisation, the reflectance runs from 76 to 79%, a contrast of 3 points.", "Between 0.5 and 5 eV, a small sphere of it in water absorbs with its most prominent peak at 2.37 eV, where its cross-section for each volume is 69 μm² per μm³ and ε is −3.7 + 2.9i for the polarisation that absorbs most. The sphere's plasmon needs ε₁ near −3.5 and a small ε₂.", "From 3.56 eV to 3.73 eV, ε₁ is negative for one polarisation and positive for another, and that is the widest of several such stretches. But to count as hyperbolic it has to be larger in size than ε₂ in both, and no such range is 0.05 eV wide. Within that stretch it comes nearest at 3.65 eV, where ε is −0.57 + 13i along a and 0.53 + 12i along b."]}, "run_times": {"this_property": ["r²SCAN single point with independent-particle optics (8 atoms, 250 k-points, 180 bands, k·p interpolation between the k-points): 4.2 min on 4 vCPUs (AMD EPYC)."]}}